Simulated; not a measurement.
{"formula": "HoPSe4", "space_group": "P-1", "property": "refractive index and optical absorption", "method": {"name": "r²SCAN+rVV10 by independent particles, moved to HSE06's gap, without excitons, local fields, phonons or spin–orbit coupling", "program": "our DFT code", "known_error": "We have no test with 4f electrons held in the core, and in our tests on 54 other crystals with direct gaps over 1.2 eV, it missed the refractive index measured below the gap by 3% on average."}, "notes": ["Local fields would lower the index and the absorption most for light polarised perpendicular to its layers. In our tests on four layered semiconductors, that index less the one within the layers was 0.2 to 0.6 too high, so a large birefringence may be half the real one, and a small one many times too small or of the wrong sign. The 4f electrons of Ho are held in the core, so every transition from or to them is missing, and the real crystal can absorb light below these onsets.", "The onsets share the error of HSE06's gap. In our tests on six semiconductors with 4f electrons in the core, HSE06's gap was narrower than the measured one, mostly an edge of absorption, by 0.35 eV on average and by up to 0.6.", "Coordinates of k are in the reciprocal axes of the conventional cell.", "The remaining notes are on the crystal's structure and ground state.", "Ho is calculated as trivalent, with its 4f electrons held in the core, so their moment and levels are left out. Its PAW file is pslibrary's, regenerated with an added f projector that was set by agreement with VASP.", "The gap in r²SCAN+rVV10 is typically 20 to 30% too narrow, by our tests."], "caution": "Some of these results are doubtful; see the notes after them.", "values": {"refractive_index_at_long_wavelengths": 2.54, "electronic_permittivity": 6.47, "refractive_index_at_589_nm": 2.77, "refractive_index_at_589_nm_by_polarisation": {"at 21° from c": 2.63, "at 16° from b": 2.77, "nearly perpendicular to the bc plane": 2.9}, "birefringence_at_long_wavelengths": 0.214, "birefringence_at_589_nm": 0.27, "abbe_number": null, "onset_of_direct_absorption_at_1_per_μm_eV": 2.4, "onset_above_band_gap_eV": 0.44, "onset_of_direct_absorption_at_10_per_μm_eV": 3.14, "direct_absorption_at_589_nm_per_μm": 0.61, "efficiency_of_an_ideal_solar_cell_0.5_μm_thick_by_direct_absorption_percent": 14.9}, "structure": {"cell": {"a": 6.638, "b": 6.844, "c": 7.12, "alpha": 85.53, "beta": 87.93, "gamma": 83}, "sites": [["Ho", "2i", 0.2066, 0.2051, 0.0642], ["P", "2i", 0.3057, 0.7633, 0.7982], ["Se", "2i", 0.0837, 0.0295, 0.736], ["Se", "2i", 0.1119, 0.5263, 0.7617], ["Se", "2i", 0.3882, 0.7705, 0.0982], ["Se", "2i", 0.4263, 0.2578, 0.3846]], "relaxed_in": "r²SCAN+rVV10", "starting_structure": "a calculated one from the Open Quantum Materials Database"}, "ground_state": {"method": "r²SCAN+rVV10", "program": "our DFT code", "energy_above_hull_meV_per_atom": 0, "magnetic_order_without_4f_moments": "none"}, "notes_on_the_results": {"notes": ["Every transition is moved up by 0.53 eV, which makes the least direct gap 2.04 eV, as in HSE06. The band gap in HSE06 is 1.96 eV, and without phonons nothing is absorbed between the two.", "The transition across r²SCAN+rVV10's least direct gap, at a point near k = (0.08, 0.01, 0.37), is weak: its Kane energy 2|p|²/m is 0.11 eV, as a mean over polarisations. The first transition at that point whose mean Kane energy is 1 eV or more lies 2.29 eV higher.", "Direct absorption that is under 1 per μm, but can still matter in a thick piece, begins at the least direct gap of 2.04 eV.", "Some polarisation reaches 1 per μm at 2.06 eV, and at 2.60 eV all of them do, a spread of 0.54 eV. The first polarisation lies at 49° from b and the last at 33° from c, 89° apart. In between, the strongest absorption falls back to 1.7 per μm, at 2.32 eV.", "Up to 9 eV, the mean ε₂, smoothed by 0.1 eV, has peaks of 8.2 at 4.7 eV and 9.5 at 6.8 eV.", "Light of 589 nm lies above the direct gap, so the index there is the real part of a complex one, which we haven't tested and which can change fast with the wavelength. The mean index rises by 0.2114 from 656 to 486 nm, for an Abbe number of 8.4, which doesn't count, since the crystal absorbs at or near those wavelengths.", "Sunlight (AM1.5G) offers 15.4 mA/cm² above the band gap of 1.96 eV, of which a film 500 nm thick on a mirror, with no reflection at its front, absorbs 9.8 by direct transitions. With only the radiative loss of a perfect absorber with that gap, a film's efficiency would be 14.9%."]}, "run_times": {"this_property": ["Our DFT code, HSE06 single point with band energies (12 atoms, 48 k-points, bands at 8 k-points): 3.4 min on 32 vCPUs (Intel Xeon).", "Our DFT code, r²SCAN+rVV10 single point with independent-particle optics (12 atoms, 60 k-points, 148 bands, k·p interpolation between the k-points): 44 s on 16 vCPUs (Intel Xeon).", "Our DFT code, r²SCAN+rVV10 single point with independent-particle optics (12 atoms, 60 k-points, 1 k-point for the optics, 32 empty bands): 25 s on 16 vCPUs (Intel Xeon).", "Together these used 2.1 vCPU-hours."]}}